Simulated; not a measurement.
{"formula": "Sc6IrGa3", "space_group": "P2_1/m", "property": "relaxed structure and formation energy", "method": {"name": "r²SCAN", "program": "dft", "known_error": "On alloys and other crystals with few anions or none in our tests, it missed measured formation enthalpies by 0.05 eV per atom and volumes by 1.5% on average. Its competing phases and elements may have used any of our builds. Put on one zero, their energies agreed within 0.13 meV per atom in nine of ten, but about one magnetic run in fifty ended in another state."}, "notes": ["A learned potential took the relaxation's first steps, and DFT finished it. No distortion of lower symmetry was looked for, except any that an order of spins or orbitals brings, so the crystal may be unstable against one.", "The values with spin–orbit coupling rest on a further run, with no atom moved and the spins started along c. All the others leave it out.", "The hull is built from a list of measured and predicted phases of these elements, in the same method. Most of those were relaxed by a learned potential and then loosely by DFT, which in a few left the potential's cell as it was.", "In our tests the cohesive energies of 22 transition metals missed by 0.4 eV per atom on average, and a compound carries its elements' errors in proportion.", "The states at the Fermi level are averaged over about 0.1 eV.", "A label such as Sc1 counts that element's sites, in the structure's order.", "The formation energy is relative to hcp Sc (ferromagnetic in r²SCAN, unlike the real metal; the moments lower that metal by about 40 meV per Sc atom), fcc Ir and α-Ga.", "Our list of phases has no other structure of this formula, so none was compared.", "r²SCAN can give a metal moments that are too large, or that the real one lacks, and can choose the wrong order."], "caution": "Some of these results are doubtful; see the notes after them.", "structure": {"cell": {"a": 8.308, "b": 4.738, "c": 10.279, "beta": 107.79}, "sites": [["Sc", "2e", 0.0399, 0.25, 0.4123], ["Sc", "2e", 0.2633, 0.25, -0.0005], ["Sc", "2e", 0.3685, 0.25, 0.3332], ["Sc", "2e", 0.3987, 0.25, 0.6321], ["Sc", "2e", 0.6539, 0.25, 0.1846], ["Sc", "2e", 0.833, 0.25, 0.8293], ["Ir", "2e", 0.5459, 0.25, 0.9036], ["Ga", "2e", 0.1088, 0.25, 0.7118], ["Ga", "2e", 0.7208, 0.25, 0.5268], ["Ga", "2e", 0.9802, 0.25, 0.1207]], "relaxed_in": "r²SCAN", "before_relaxation": {"source": "a calculated one from the Alexandria database", "space_group": "P2_1/m", "cell": {"a": 8.326, "b": 4.768, "c": 10.328, "beta": 108.05}, "sites": [["Sc", "2e", 0.0397, 0.25, 0.4127], ["Sc", "2e", 0.2637, 0.25, 0.0004], ["Sc", "2e", 0.3668, 0.25, 0.3333], ["Sc", "2e", 0.3994, 0.25, 0.6321], ["Sc", "2e", 0.6548, 0.25, 0.1858], ["Sc", "2e", 0.8323, 0.25, 0.8301], ["Ir", "2e", 0.5456, 0.25, 0.904], ["Ga", "2e", 0.109, 0.25, 0.7112], ["Ga", "2e", 0.7205, 0.25, 0.5261], ["Ga", "2e", 0.9805, 0.25, 0.1215]]}}, "values": {"formation_energy_eV_per_atom": -0.646, "energy_above_hull_meV_per_atom": 76, "cohesive_energy_eV_per_atom": 4.63, "band_gap_eV": 0.0, "states_at_fermi_level_per_eV_per_atom": 0.5, "unenhanced_sommerfeld_coefficient_mJ_per_K2_per_mol_of_atoms": 1.18, "density_g_per_cm3": 5.79, "volume_Å3_per_atom": 19.26, "magnetic_order": "antiferromagnetic", "kind_of_order_is_decided_in_this_method": false, "net_moment_μB_per_formula_unit": 0.0, "formation_energy_with_spin_orbit_eV_per_atom": -0.644, "band_gap_with_spin_orbit_eV": 0.0, "states_at_fermi_level_with_spin_orbit_per_eV_per_atom": 0.5, "dimensions_of_bonding": 3, "is_polar": false, "nearest_neighbours_Å": {"Sc–Ir": 2.68, "Sc–Ga": 2.77}, "neighbours": {"Sc1": "7 Ga at 2.79 to 3.21 Å and 5 Sc at 3.08 to 3.34 Å", "Sc2 and Sc5": "3 Ir at 2.75 to 2.88 Å, 4 Ga at 2.84 to 3.39 Å and 7 Sc at 3.14 to 3.47 Å", "Sc3": "4 Ga (2 at 2.98, 1 at 2.99 and 1 at 3.30 Å) and 8 Sc at 3.00 to 3.27 Å", "Sc4": "1 Ir at 2.68 Å, 4 Ga (1 at 2.77, 2 at 2.88 and 1 at 3.18 Å) and 7 Sc (6 at 3.00 to 3.14 and 1 at 3.56 Å) [distorted anticuboctahedron]", "Sc6": "1 Ir at 2.72 Å, 5 Ga at 2.79 to 2.96 Å and 6 Sc at 3.08 to 3.56 Å", "Ir": "8 Sc at 2.68 to 2.88 Å [cube]", "Ga1": "8 Sc at 2.77 to 3.06 Å and 3 Ga (2 at 3.15 and 1 at 3.20 Å)", "Ga2": "11 Sc at 2.88 to 3.39 Å and 1 Ga at 3.20 Å [anticuboctahedron]", "Ga3": "9 Sc at 2.79 to 3.30 Å and 2 Ga at 3.15 Å"}, "shortest_distances_of_other_pairs_Å": {"Ir–Ir": 3.32, "Ir–Ga": 3.56}, "lowest_mixture_of_other_formulas": [{"formula": "Sc3Ga2", "space_group": "I4/mcm", "share_of_atoms": 0.75, "formation_energy_eV_per_atom": -0.643, "structure_is_from": "the Materials Project"}, {"formula": "ScIr", "space_group": "Pm-3m", "share_of_atoms": 0.143, "formation_energy_eV_per_atom": -1.122, "structure_is_from": "the Materials Project"}, {"formula": "Sc11Ir4", "space_group": "Fm-3m", "share_of_atoms": 0.107, "formation_energy_eV_per_atom": -0.746, "structure_is_from": "the Materials Project"}], "energy_above_that_mixture_meV_per_atom": 76}, "notes_on_the_results": {"notes": ["The magnetic order is undecided, since the lowest states are too close to rank with confidence."]}, "run_times": {"relaxation_and_ground_state": ["The learned potential PET-MAD, first guess at the structure, which DFT may not use (20 atoms): 11 s on 4 vCPUs (AMD EPYC).", "r²SCAN single point (20 atoms, 30 k-points, spin-polarised): 39 s on 4 vCPUs (Intel Xeon).", "r²SCAN single point, 35 runs: from 8 s (20 atoms, 96 k-points, light settings) to 5.2 min (40 atoms, 120 k-points, spin-polarised) on 16 vCPUs, summing to 36 min.", "r²SCAN relaxation (20 atoms, 96 k-points, spin-polarised, 6 steps): 31 s on 16 vCPUs (AMD EPYC).", "r²SCAN single point, 16 runs (spin-polarised, light settings): from 98 s to 9.8 min (both of those: 40 atoms, 48 k-points) on 16 vCPUs, summing to 78 min.", "r²SCAN single point with band energies (40 atoms, 120 k-points, bands at 107 k-points, spin-polarised): 4.9 min on 16 vCPUs (Intel Xeon).", "r²SCAN single point with density of states (40 atoms, 24 k-points, 192-point k-mesh for the density of states, spin-polarised): 44 s on 16 vCPUs (AMD EPYC).", "r²SCAN+SOC single point with density of states (40 atoms, 24 k-points, 192-point k-mesh for the density of states): 3.3 min on 16 vCPUs (AMD EPYC).", "Together these used 33 vCPU-hours."]}}